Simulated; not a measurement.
{"formula": "Ag2Rh2TiS6", "space_group": "C2/m", "property": "orbital make-up of the electronic states", "method": {"name": "r²SCAN, with Löwdin's projections of the states", "program": "our DFT code", "known_error": "In our tests on 61 crystals, our DFT code and VASP agreed within 0.05 eV on a centre and 1 point on a share nine times in ten, but another choice of orbitals often changes a share by 10 to 60% of itself, and typically moves a centre by 0.1 eV, or by 0.3 for an early metal's d and 0.7 for a metal's p."}, "notes": ["Our DFT code projects the states on free atoms' orbitals, made orthogonal by Löwdin's method, and our own script averages over energy, so counts and shares are approximate.", "A shell's centre is the mean energy of the middle 80% of its filled states, over all its element's atoms, and its marks are the means around their 10% and 90% points. Its count includes its share of the bonds, so a formally empty shell has one too.", "Energies are from the valence-band top, and states are counted down to −12 eV, or −17 for Ti 3d and S 3p. A shell may have gaps between its marks, so its centre is a mean and needn't be a level. Weight in a distant band can pull a mark far out, and the centre too.", "The shares of the highest filled and the lowest empty state are means over any states that are degenerate with them. Those within 0.3 eV can differ, since a flatter band nearby can outweigh that state.", "The rest of the states lies in shells that aren't named, such as most elements' outer s, or in no orbital, as between the atoms. Most metals' empty p shells aren't projected on, so their neighbours' counts and shares take in part of that weight.", "The remaining notes are on the crystal's structure and ground state.", "r²SCAN puts Cu's and Ag's filled d levels too high, so such a compound's gap is typically 0.6 to 1.1 eV too narrow, and can close."], "values": {"filled_shells": {"Ag 4d": {"electrons_per_atom": 9.8, "centre_eV": -3.56, "lower_mark_eV": -4.9, "upper_mark_eV": -2.2}, "Rh 4d": {"electrons_per_atom": 7.8, "centre_eV": -2.73, "lower_mark_eV": -5.4, "upper_mark_eV": -0.7}, "Ti 3d": {"electrons_per_atom": 2.5, "centre_eV": -3.36, "lower_mark_eV": null, "upper_mark_eV": -1.2}, "S 3p": {"electrons_per_atom": 4.6, "centre_eV": -3.59, "lower_mark_eV": -5.7, "upper_mark_eV": -0.9}}, "shares_within_0.3_eV_of_the_valence_band_top_percent": {"S 3p": 62, "Rh 4d": 27, "Ag 4d": 6, "Ti 3d": 2, "the rest": 3}, "shares_within_0.3_eV_of_the_conduction_band_bottom_percent": {"Ti 3d": 53, "Rh 4d": 18, "S 3p": 16, "Ag 4d": 1, "the rest": 13}, "shares_of_the_highest_filled_state_percent": {"S 3p": 70, "Rh 4d": 17, "Ag 4d": 8, "Ti 3d": 2, "the rest": 2}, "shares_of_the_lowest_empty_state_percent": {"Ti 3d": 42, "Rh 4d": 25, "S 3p": 13, "Ag 4d": 1, "the rest": 19}}, "structure": {"cell": {"a": 6.033, "b": 10.196, "c": 7.535, "beta": 117.27}, "sites": [["Ag", "4g", 0, 0.3223, 0], ["Rh", "4h", 0, 0.3323, 0.5], ["Ti", "2c", 0, 0, 0.5], ["S", "4i", 0.4509, 0, 0.7073], ["S", "8j", 0.0588, 0.1723, 0.2987]], "relaxed_in": "r²SCAN", "starting_structure": "a calculated one from the Alexandria database"}, "ground_state": {"method": "r²SCAN", "program": "our DFT code", "energy_above_hull_meV_per_atom": 64, "magnetic_order": "none"}, "notes_on_the_results": {"notes": ["Part of Ti 3d lies far down, among the s bands, which pull its lower mark down to −8.3 eV, so that isn't given as a value."]}, "run_times": {"this_property": ["Our DFT code, r²SCAN single point with density of states (11 atoms, 180 k-points, 1,089-point k-mesh for the density of states): 22 s on 16 vCPUs (AMD EPYC)."]}}